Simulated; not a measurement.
{"film": "amorphous In–Ga–Zn oxide (In:Ga:Zn = 1:3:2)", "defect": "one added H", "method": "Plane-wave PAW DFT in VASP 6.6.1, with the potentials In_d, Ga_d_GW, Zn, O and H, at 450 eV, in a periodic amorphous cell of about 72 metal atoms, made self-consistent at the one k-point (¼, ¼, ¼). Each run begins with a rough one in PBEsol, which in a charged cell gives a BRMIX warning, as it starts from neutral atoms. Every run is a single point at a structure that r²SCAN relaxed in our DFT code, in a cell that a learned potential had quenched. A defect's structure is a minimum from a search about one site. It needn't be the lowest there, nor its charge the stable one. The cell has one defect for about 100 O, and a uniform background cancels any charge. Its O are matched to the perfect film's by the least movement, which also names any vacant site, and a distance from the defect is from the nearest of that site and its H. r²SCAN and LAK are meta-GGAs, and HSE06 is a screened hybrid. A shift is a core electron's binding energy, as XPS sees it, less its element's mean in the perfect cell. An initial-state shift has no hole, and is that of the depth of r²SCAN's 1s level, for the metals too. A shift with the hole comes from the cost in total energy of taking an electron from one atom's O 1s, In 3d, Ga 2p or Zn 2p shell and out of the cell, while the valence electrons relax, without spin, and the atoms and the other core electrons are held. That cost less the 1s level's depth is set against its mean over eight O, or two atoms of that metal, drawn at random from the perfect cell, and the difference is added to the initial-state shift. A defect's cell is aligned with the perfect one on the levels of the half of the atoms that lie furthest from the defect. The atoms described are any hydroxyl's O, the nearest metal to any H on metal and, where electrons are trapped, the nearby metal or pair of metals whose spheres gain most s electrons in r²SCAN. Beside an H, those must also match the metals that hold the electrons in our DFT code. If that leaves no O or no metal, the most changed one is added, which is that within 4 Å whose 1s level the defect moves most, up or down. In, Ga and Zn count as bonded to O within 2.65, 2.35 and 2.5 Å, and to H within 2.45, 2.2 and 2.25, and H to O within 1.3.", "film's_making": "The film is modelled by 8 cubic, periodic and stoichiometric cells of 168 atoms, with no surface and no hydrogen of their own. A learned potential cooled each from a melt, at 10 K/ps from 1,900 to 700 K, at no pressure. r²SCAN relaxed the cells to zero pressure, though a cube keeps a shear stress of about 1 GPa, and aged them: it put a vacancy (neutral, and +2) or a proton at each O, or a hydride beside each metal atom, relaxed, undid that and relaxed again, and kept any form that was over 0.04 eV lower with no O–O or metal–metal bond. A wider search can still find lower ones. A sputtered or ALD film isn't made so, and its structure may differ.", "known_errors": "An initial-state shift can have the wrong sign beside a defect: in our first 450 or so defects, r²SCAN's hole added 0.4 to 1.0 eV at a hydroxyl, and took 0.3 to 1.0 eV from a metal with trapped electrons, 0.2 ± 0.1 from a hydride's metal and 0.1 ± 0.2 from an O beside a vacancy. Beside a charged defect that was alone, with no free carriers, the shifts would be roughly 0.2 eV higher for each positive charge and lower for each negative one, which can be 100% of them, and that isn't added. The few drawn atoms leave the zero of the shifts with a hole unsure by about 0.04 eV, or 8% of a shift of 0.5 eV. In five defects' cells, a cutoff of 600 eV or four k-points moved r²SCAN's shifts by at most 0.01 eV, or 2% of their mean size. Between gases, such shifts were within about 5% of those of PySCF with all electrons, though each metal had only two or three gases. No larger cell was tried, and no second code has repeated a film.", "lab_check": "Against hydroxyls' measured O 1s shifts in eight crystalline hydroxides and oxyhydroxides, r²SCAN's were 14% (0.16 eV) off on average, mostly too small, which passes our bar of 25%. LAK's and HSE06's were 12% off. In amorphous InGaZnO₄, ZnGa₂O₄ and ZnAl₂O₄, seven separations of O 1s from a metal's line, less the same in that metal's own oxide, were 92% (0.23 eV) off in r²SCAN, which misses that bar, though the sources themselves scatter by 0.1 to 0.3 eV. The shifts of metal–metal bonds in GaSe and InSe had the right sign and were 33% too small, but are too few for a test. No shift at a vacancy or a hydride was checked.", "series": "XPS shifts: added H atoms in amorphous In–Ga–Zn oxide (In:Ga:Zn = 1:3:2)", "cell": {"name": "cell 8, site 94", "atoms_with_no_defect": "In12 Ga36 Zn24 O96", "side_Å": 12.84, "film's_density_g/cm³": 5.48}, "charge": "+1", "hydrogen_is": "a hydroxyl", "atoms_within_4_Å_of_the_defect_or_described_below,_by_their_numbers_in_this_cell,_xyz_in_Å": "H 168: 0.00 0.00 0.00; O 94: 0.29 0.67 -0.68; O 162: -0.86 -0.97 1.06; Ga 43: 2.19 0.58 -0.89; Ga 25: -0.46 2.43 -0.35; Ga 47: -1.84 0.55 1.65; Zn 49: -1.30 -2.23 -0.41; O 133: -1.01 2.18 1.40; O 153: -0.70 -1.77 -2.34; O 79: 2.37 -1.06 -1.60; In 1: -1.38 0.32 -2.77; O 83: -2.10 1.94 -1.27; O 166: 2.90 1.17 0.71; Ga 38: -0.48 -1.70 2.80; In 7: 2.45 -0.13 2.29; O 124: -1.16 0.36 3.32; O 127: 2.79 -1.88 1.10; O 165: -0.13 2.88 -2.33; Zn 52: 1.23 -1.44 -3.21; O 159: -0.21 -3.78 -0.09; O 80: -3.54 0.81 1.12; O 107: 2.63 2.09 -1.79; O 92: 0.82 3.73 -0.03; O 125: 0.44 0.40 -3.77; O 101: -3.31 -0.07 -2.10; O 109: 1.21 -1.24 3.52", "atoms": [{"line": "O 1s of atom 94", "is": "a hydroxyl's O", "neighbours_(and_how_many_O_each_metal_has)": "Ga at 1.91 Å (4 O), Ga at 1.94 Å (5 O); H at 0.997 Å", "from_the_defect_Å": 1.0, "in_the_perfect_film": "Ga at 1.84 Å (4 O), Ga at 1.86 Å (5 O), In at 2.22 Å (6 O)", "moved_from_there_Å": 0.36, "initial-state_shift_in_r²SCAN_eV": 1.4, "of_which_the_change_from_the_perfect_film_eV": 1.64, "shift_with_the_hole_eV": {"r²SCAN": 1.96, "LAK": 2.12, "HSE06": 2.01}}, {"line": "Ga 2p of atom 43", "is": "the most changed metal within 4 Å", "neighbours": "O at 1.80, 1.81, 1.85 and 1.91 Å; nearest metal Ga at 2.85 Å", "from_the_defect_Å": 2.44, "in_the_perfect_film": "O at 1.82, 1.84, 1.84 and 1.86 Å; nearest metal Ga at 2.94 Å", "moved_from_there_Å": 0.36, "initial-state_shift_in_r²SCAN_eV": 0.3, "of_which_the_change_from_the_perfect_film_eV": 0.59, "shift_with_the_hole_eV": {"r²SCAN": 0.33, "LAK": 0.34, "HSE06": 0.35}}], "other_atoms_within_4_Å": {"columns": "the atom (and its neighbours), its distance from the defect in Å, its initial-state shift in r²SCAN, and the change in that from the perfect film, in eV", "rows": ["O 162 (Ga2Zn) 1.67 0.74 0.60", "Ga 25 (5 O) 2.50 0.40 0.47", "Ga 47 (4 O) 2.53 0.18 0.35", "Zn 49 (4 O) 2.62 0.18 0.29", "O 133 (InGa2) 2.78 -0.01 0.28", "O 153 (InGaZn2) 3.02 0.55 0.21", "O 79 (Ga2Zn) 3.05 0.20 0.22", "In 1 (5 O, was 6 O) 3.11 0.45 0.41", "O 83 (InGa3) 3.13 0.48 0.44", "O 166 (In2GaZn, was In2Ga) 3.21 0.29 0.49", "Ga 38 (5 O) 3.31 0.16 0.22", "In 7 (5 O) 3.36 0.28 0.17", "O 124 (InGa2Zn) 3.54 -0.12 0.33", "O 127 (In2Ga) 3.54 0.46 0.12", "O 165 (InGa2Zn) 3.71 0.23 0.37", "Zn 52 (4 O) 3.73 -0.23 0.14", "O 159 (InGaZn2) 3.79 0.04 0.09", "O 80 (InGa2Zn) 3.80 0.57 0.18", "O 107 (InGaZn2) 3.81 0.23 0.30", "O 92 (In2Ga2) 3.81 0.30 0.09", "O 125 (In2Zn2) 3.82 -0.21 0.31", "O 101 (InGa2) 3.92 -0.07 0.10", "O 109 (InGa2) 3.92 0.26 0.05"]}, "initial-state_shifts_in_r²SCAN_of_the_cell's_95_O_other_than_a_hydroxyl's": {"mean_change_from_the_perfect_film_of_the_16_within_4_Å_eV": 0.26, "greatest_eV": {"here": 1.0, "at_the_same_sites_in_the_perfect_film": 1.01}, "number_over_+0.8_eV": {"here": 2, "at_the_same_sites_in_the_perfect_film": 2}}, "rough_addition_to_the_shifts_beside_the_defect_if_it_were_alone,_with_no_background_or_free_carriers,_as_a_point_charge_in_the_film's_calculated_static_permittivity_eV": 0.23, "mean_seconds_for_one_hole_on_16_vCPUs,_with_the_last_two_starting_from_r²SCAN's_orbitals": {"the start in PBEsol": 297, "r²SCAN": 501, "LAK": 491, "HSE06": 3569}, "run_times": ["r²SCAN ground state, with core levels and field gradients, in VASP, 2 runs (168 to 169 atoms): 651 to 898 s each on 16 vCPUs (Intel Xeon).", "single points with a core hole in r²SCAN, then LAK, then HSE06, in VASP, 2 runs (169 atoms): 3,767 to 5,954 s each on 16 vCPUs (AMD EPYC).", "LAK ground state, with core levels and field gradients, in VASP (169 atoms): 711 s on 16 vCPUs (Intel Xeon).", "HSE06 ground state, with core levels and field gradients, in VASP (169 atoms): 3,233 s on 16 vCPUs (Intel Xeon)."]}